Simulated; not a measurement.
{"formula": "SrRuOsO6", "space_group": "P312", "property": "lattice thermal conductivity", "of": {"temperature_K": 300}, "method": {"name": "the phonons' Boltzmann equation with three-phonon, four-phonon and isotope scattering but none by spins, and wave-like tunnelling between branches, on forces from r²SCAN", "program": "The DFT code, phono3py 4.13 and FourPhonon 1.3, with our own scripts for the force constants", "known_error": "In our test of r²SCAN near 300 K on 44 crystals that are bonded in three dimensions, it lay typically 13% above single crystals' measured values and 50% above polycrystals', and one in ten was off by a factor of 2. None of those was a metal or a magnet, or held hydrogen."}, "notes": ["Ru and Os are ordered here on sites with like surroundings, over which a real sample may mix them at random. The conductivity is the ordered model's. Scattering by disorder is left out, so the disordered alloy's may be several times lower, above all where it mixes unlike masses.", "The conductivity is a mean over directions, for the perfect lattice as it is at 0 K, whether or not that survives to this temperature.", "The force constants were fitted to the forces in 158 randomly displaced supercells, with Born charges found by perturbation theory with PBEsol+U, on the crystal as relaxed in that, with a U of 2.5 eV on Os and 3.5 eV on Ru.", "The forces are those of the ferrimagnetic state that was calculated, at 0 K. Heat that the spins carry is left out, and so is their scattering of phonons. That scattering would lower the lattice's part, above all where the spins are disordered. In our test at 300 K, MnF₂, MnO and MnTe, and NiO and Fe₂O₃ with a U, came out at 0.7 to 1.4 times their measured conductivities, but Cr₂O₃ at 3.4 times.", "The strongest bonds set the cubic forces' share, which says little of a loosely held atom.", "The carriers' medians are weighted by the heat that each mode carries, and that of the free path needn't be the product of the other two. These medians follow whichever modes still carry the heat, so more scattering can raise them.", "The carriers' speed along a direction is only its part that way, and the figures that name no direction are of the mean.", "Branches are counted from the lowest at each wavevector.", "The phonons' mesh has 1,331 wavevectors, and a listed mode's share of the heat is that of all its equivalent wavevectors together. The modes nearest Γ also stand for the longer waves that the mesh misses, so their shares, and those of the lowest frequencies, depend on the mesh.", "Tunnelling between branches is in the conductivity, and is left out of the shares of the heat and of the medians.", "The heat capacity and the diffusivity too are the vibrations' alone.", "Wavevectors q are in the reciprocal axes of the conventional cell.", "The values leave out spin–orbit coupling.", "The remaining notes are on the crystal's structure and ground state.", "The magnetic orders were compared without spin–orbit coupling, which is strong on Ru and Os, and can change which is lowest.", "r²SCAN can choose the wrong magnetic order, or give one to a crystal that really has none."], "caution": "The crystal's structure or ground state is in some doubt; see the notes after the results.", "values": {"conductivity_W_per_m_K": 5.3, "conductivity_by_axis_W_per_m_K": {"a": 6.4, "b": 6.4, "c": 3.1}, "isotopically_pure_conductivity_W_per_m_K": 5.3, "conductivity_in_100_nm_grains_W_per_m_K": 3.8, "conductivity_by_axis_within_one_100_nm_grain_W_per_m_K": {"a": 4.7, "b": 4.7, "c": 2.1}, "frequency_below_which_heat_is_carried_in_100_nm_grains_cm-1": {"50%": 69, "90%": 200}, "percent_of_heat_by_the_lowest_three_branches_in_100_nm_grains": 79, "lattice_thermal_diffusivity_mm2_per_s": 2.3, "isochoric_heat_capacity_MJ_per_m3_K": 2.29, "heat_carriers": {"median_free_path_nm": 23, "median_speed_km_per_s": 2.2, "median_lifetime_ps": 10, "percent_of_heat_capacity_that_carries_half_the_heat": 2.0}, "heat_carriers_along_the_best_direction": {"median_speed_km_per_s": 1.8, "median_lifetime_ps": 10, "percent_of_heat_capacity_that_carries_half_the_heat": 1.3}, "heat_carriers_along_the_worst_direction": {"median_speed_km_per_s": 1.5, "median_lifetime_ps": 13, "percent_of_heat_capacity_that_carries_half_the_heat": 0.69}, "frequency_below_which_heat_is_carried_cm-1": {"50%": 63, "90%": 147}, "percent_of_heat_by_frequency_cm-1": {"0 to 50": 37, "50 to 100": 44, "100 to 150": 9, "150 to 200": 2, "200 to 250": 1, "250 to 300": 3, "over 300": 4}, "percent_of_heat_by_branch": {"1": 22, "2": 29, "3": 33, "4": 1, "5": 2, "6": 2, "7 to 27": 10}, "modes_that_carry_the_most_heat": [{"branch": 3, "at": "q = (1/11, 0, 0)", "equivalent_wavevectors": 6, "frequency_cm-1": 40, "speed_km_per_s": 5.8, "lifetime_ps": 37, "percent_of_heat": 6.8}, {"branch": 3, "at": "q = (1/11, 0, 1/11)", "equivalent_wavevectors": 12, "frequency_cm-1": 45, "speed_km_per_s": 5.3, "lifetime_ps": 14, "percent_of_heat": 3.6}, {"branch": 3, "at": "q = (0, 0, 1/11)", "equivalent_wavevectors": 2, "frequency_cm-1": 23, "speed_km_per_s": 3.8, "lifetime_ps": 120, "percent_of_heat": 2.8}, {"branch": 2, "at": "q = (1/11, 0, 1/11)", "equivalent_wavevectors": 12, "frequency_cm-1": 23, "speed_km_per_s": 2.8, "lifetime_ps": 33, "percent_of_heat": 2.3}, {"branch": 1, "at": "q = (1/11, 0, 1/11)", "equivalent_wavevectors": 12, "frequency_cm-1": 21, "speed_km_per_s": 2.5, "lifetime_ps": 39, "percent_of_heat": 2.2}, {"branch": 3, "at": "q = (1/11, 1/11, 0)", "equivalent_wavevectors": 6, "frequency_cm-1": 67, "speed_km_per_s": 5.5, "lifetime_ps": 15, "percent_of_heat": 1.8}, {"branch": 3, "at": "q = (2/11, 0, 1/11)", "equivalent_wavevectors": 12, "frequency_cm-1": 79, "speed_km_per_s": 5.1, "lifetime_ps": 8.4, "percent_of_heat": 1.5}, {"branch": 2, "at": "q = (1/11, 1/11, 0)", "equivalent_wavevectors": 6, "frequency_cm-1": 32, "speed_km_per_s": 2.8, "lifetime_ps": 45, "percent_of_heat": 1.4}], "heat_capacity_weighted_anharmonic_linewidth_percent_of_frequency": 1.4, "cubic_forces_at_classical_thermal_displacements_percent_of_harmonic": 17, "four_phonon_percent_of_heat_carrying_phonons_scattering": 5, "tunnelling_percent_of_conductivity": 3}, "structure": {"cell": {"a": 5.25, "c": 5.231}, "sites": [["Sr", "1a", 0, 0, 0], ["Ru", "1d", "1/3", "2/3", 0.5], ["Os", "1f", "2/3", "1/3", 0.5], ["O", "6l", 0.3797, 0.0025, 0.3002]], "relaxed_in": "r²SCAN", "starting_structure": "a calculated one from the Alexandria database"}, "ground_state": {"method": "r²SCAN", "program": "dft", "energy_above_hull_meV_per_atom": 0, "magnetic_order": "ferrimagnetic"}, "notes_on_the_results": {"notes": ["The conductivity would be 5% higher without four-phonon scattering, and 1% higher in the relaxation-time approximation.", "Our own correction for the longest sound waves, which phono3py's mesh samples poorly, gives 9% of the conductivity.", "The grains' walls are taken to scatter every phonon. The conductivity in grains includes 0.17 W/(m K) of tunnelling, which was calculated again with the walls' scattering added to the modes' widths. The values by axis within one grain include tunnelling.", "Tunnelling isn't calculated again for the mean values without four-phonon scattering and with one isotope of each element, but is held at 0.17 W/(m K).", "By the fitted force constants, the lowest optical mode at Γ is 124 cm⁻¹, moving the atoms mostly perpendicular to c, with 81% of its kinetic energy on Sr and 10% on Os; and the lowest mode of the waves that double the cell, at L, is 45 cm⁻¹, moving the atoms mostly perpendicular to c, with 36% of its kinetic energy on Os, 29% on Sr, 17% on O and 17% on Ru. A mode can be low because its atoms are heavy, so these shares needn't show which atom is held most loosely.", "A separate calculation of its harmonic spectrum, by frozen waves, found no imaginary mode at its own wavevectors.", "The remaining notes are on the crystal's structure and ground state.", "Without a U, the gap in r²SCAN of a compound with moments on an open d shell can be several times too narrow."]}, "run_times": {"this_property": ["Drawing of randomly displaced supercells: 1 s on 4 vCPUs (Intel Xeon).", "r²SCAN single point, 162 runs (spin-polarised): from 27 s (27 atoms, 45 k-points) to 3.1 min (45 atoms, 84 k-points) on 16 vCPUs (Intel Xeon), summing to 3.1 h.", "PBEsol+U single point, 3 runs (9 atoms, spin-polarised): from 12 s (81 k-points) to 28 s (384 k-points) on 4 vCPUs (Intel Xeon), summing to 64 s.", "PBEsol+U relaxation (9 atoms, 150 k-points, spin-polarised, 6 steps): 34 s on 4 vCPUs (Intel Xeon).", "PBEsol+U single point with band energies (9 atoms, 7×7×7 k-mesh, bands at 136 k-points, spin-polarised): 15 s on 16 vCPUs (Intel Xeon).", "PBEsol+U single point with band energies, 2 runs (9 atoms, 7×7×7 k-mesh, spin-polarised): 27 s (bands at 39 k-points) and 40 s (bands at 54 k-points) on 4 vCPUs (Intel Xeon).", "PBEsol+U DFPT permittivity and Born charges with their ground state (9 atoms, 7×7×7 k-mesh, further k-points of its own for the field's response, spin-polarised): 47 s on 16 vCPUs (Intel Xeon).", "phono3py and FourPhonon, phonon Boltzmann transport with three-phonon scattering and randomly sampled four-phonon processes, after a fit of force constants to given forces (9 atoms, 1,331 three-phonon q-points): 5.3 min on 16 vCPUs (AMD EPYC).", "Together these used 52 vCPU-hours."]}}